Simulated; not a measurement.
{"formula": "HfRh3", "space_group": "Pm-3m", "property": "sound speeds, the Debye temperature, and rough estimates of the thermal conductivity", "method": {"name": "Christoffel's equation for sound, starting from the crystal as relaxed in BLYP", "program": "dft", "run_in": "BLYP", "by_quantity": ["Debye temperature, longitudinal speed of sound, transverse speed of sound: BLYP, from the elastic constants"], "in_general": "The elastic constants, from strained cells in the ground state's own method, give the speeds and the Debye temperature. Cahill's model gives the conductivity of a glass, and Slack's formula a rough one for the crystal, with no scattering calculated and the anharmonicity guessed from Poisson's ratio. In our test on 51 measured crystals, with r²SCAN's elastic constants, Slack's was typically off by a factor of 2.6, either way. The ground state's own program gives the stresses. Our own scripts fit the elastic constants to them, and apply the published formulas."}, "values": {"longitudinal_sound_speed_of_a_polycrystal_in_km/s": 5.05, "shear_sound_speed_of_a_polycrystal_in_km/s": 2.76, "Debye_mean_of_the_sound_speeds_in_km/s": 3.06, "highest_sound_speed_in_any_direction_in_km/s": 5.31, "lowest_sound_speed_in_any_direction_in_km/s": 2.31, "acoustic_impedance_of_a_polycrystal_in_MRayl": 63.5, "Debye_temperature_from_the_elastic_constants_in_K": 360, "least_lattice_thermal_conductivity_at_300_K_by_Cahill's_model_in_W/(m_K)": 0.84, "lattice_thermal_conductivity_at_300_K_by_Slack's_formula_in_W/(m_K)": null}, "structure": {"cell": {"a": 4.007}, "sites": [["Hf", "1a", 0, 0, 0], ["Rh", "3c", 0, 0.5, 0.5]], "relaxed_in": "BLYP", "starting_structure": "a measured one from the Crystallography Open Database"}, "notes_on_the_results": {"notes": ["Sound, from the elastic constants by the DFT code's BLYP: in a polycrystal 5.05 km/s lengthwise and 2.76 in shear, from a bulk modulus of 193 GPa, a shear modulus of 95.5 GPa and a density of 12.57 g/cm³. Its acoustic impedance is 63.5 MRayl.", "The three waves' speeds in km/s are 4.74, 3.10 and 3.10 along a. Over all directions they range from 2.31 to 5.31.", "Debye temperature: 360 K, from a mean speed of 3.06 km/s, which is over the single crystal's directions and weights the slowest waves most.", "Cahill's model gives 0.84 W/(m K) at 300 K for the conductivity that its lattice would have as a glass, which is roughly the least that it could have.", "In BLYP it is a metal, whose electrons carry and scatter heat, so Slack's estimate is left out."]}, "run_times": {"this_calculation": ["BLYP relaxation in a fixed cell for the elastic constants, 2 runs (4 atoms, 18×18×18 k-mesh, 1 step): 8 to 15 s each on 16 vCPUs."]}}